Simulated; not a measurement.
{"film": "amorphous In–Zn oxide (In:Zn = 1:3)", "defect": "an oxygen vacancy", "method": "Plane-wave PAW DFT in VASP 6.6.1, with the potentials In_d, Ga_d_GW, Zn, O and H, at 450 eV, in a periodic amorphous cell of about 72 metal atoms, made self-consistent at the one k-point (¼, ¼, ¼). Each run begins with a rough one in PBEsol, which in a charged cell gives a BRMIX warning, as it starts from neutral atoms. Every run is a single point at a structure that r²SCAN relaxed in our DFT code, in a cell that a learned potential had quenched. A defect's structure is a minimum from a search about one site. It needn't be the lowest there, nor its charge the stable one. The cell has one defect for about 100 O, and a uniform background cancels any charge. Its O are matched to the perfect film's by the least movement, which also names any vacant site, and a distance from the defect is from the nearest of that site and its H. The O K edge is the absorption of X-rays by one O's 1s electron, in the dipole approximation, as the mean of three polarisations. The cell is made self-consistent, without spin, with a whole 1s electron or half of one taken from that O and from the cell, in the meta-GGA r²SCAN or LAK. With that density held, the empty levels are found at four special k-points. A line's energy is its level, plus the cost in total energy of the whole hole in the same functional, plus one constant for each method, which puts crystalline ZnO's highest peak at 537.6 eV, the median of seven published spectra, which span 1.1 eV. Lines are Gaussians, 1 eV wide at half height, and there are no vibrations or excitations of a second electron. Everything is for 528 to 548 eV. The edge is where the cross-section first reaches 0.25 Mb, the mean energy is weighted by it, and a peak is a maximum that stands out by 3% of the highest. An initial-state shift is the depth of r²SCAN's 1s level with no hole, less the mean in the perfect cell. For that, the levels of the half of the atoms that lie furthest from the defect are aligned with the perfect cell's. The O is the hydroxyl's, or at a vacancy the one within 4 Å whose level the vacancy changes most, up or down. It's compared with the O at the same site of the perfect film. A film's spectrum would be the mean over all its O. The initial-state shifts aren't corrected for the charged defect's periodic images or background. In, Ga and Zn count as bonded to O within 2.65, 2.35 and 2.5 Å, and to H within 2.45, 2.2 and 2.25, and H to O within 1.3.", "film's_making": "The film is modelled by 7 cubic, periodic and stoichiometric cells of 153 atoms, with no surface and no hydrogen of their own. A learned potential cooled each from a melt, at 30 K/ps from 1,900 to 700 K, at no pressure. Most compositions were cooled more slowly, but those like this one then tend to crystallise. 3 more of this film's cells were dropped for beginning to crystallise. r²SCAN relaxed the cells to zero pressure, though a cube keeps a shear stress of about 1 GPa, and aged them: it put a vacancy (neutral, and +2) or a proton at each O, or a hydride beside each metal atom, relaxed, undid that and relaxed again, and kept any form that was over 0.04 eV lower with no O–O or metal–metal bond. A wider search can still find lower ones. A sputtered or ALD film isn't made so, and its structure may differ.", "known_errors": "At three sites in r²SCAN with a whole hole, a 3×3×3 mesh in place of the four k-points changed the cross-section by 1% on average, and moved the edge and peaks by at most 0.1 eV, though a faint peak can come or go. No larger cell was tried, and no second code has repeated a spectrum.", "lab_check": "Six measured peaks of crystalline β-Ga₂O₃, In₂O₃ and Mg(OH)₂ were compared with our nearest ones. On the scale that we had fixed beforehand, from the highest peaks of ZnO and MgO, r²SCAN's with a whole hole were 1.0 eV off on average, or 30% of the peaks' spacing, which misses our bar of 15%. That matched different peaks of MgO, so after seeing the spectra we set the scale here on ZnO alone. On it the miss is 0.5 eV (15%) with a whole hole in either functional, which is no fresh test. Half a hole does as well on the oxides, but gives no separate first peak in the hydroxide. The heights weren't checked, and we found no measured spectrum of a film like these or of a defect.", "series": "O K edges: oxygen vacancies in amorphous In–Zn oxide (In:Zn = 1:3)", "cell": {"name": "cell 5, site 112", "atoms_with_no_defect": "In18 Zn54 O81", "side_Å": 12.4, "film's_density_g/cm³": 6.03}, "charge": "+2", "metals_about_the_vacant_site_in_the_perfect_film": "Zn4", "atoms_within_4_Å_of_the_defect_or_described_below,_by_their_numbers_in_this_cell,_xyz_in_Å": "the vacant site: 0.00 0.00 0.00; O 113: -1.40 0.32 -0.51; Zn 20: -1.05 -1.36 0.53; Zn 22: -0.50 1.81 0.52; Zn 41: 1.64 -0.07 1.12; O 105: 1.36 1.57 0.08; Zn 21: -0.31 0.12 -2.10; O 120: 0.79 -1.83 1.12; Zn 30: 1.02 -2.74 -0.69; O 116: -1.33 1.65 2.38; O 93: 2.38 -1.56 -1.46; Zn 34: 2.23 1.69 -1.68; O 131: -1.12 -3.06 -0.47; O 86: 1.27 0.60 -3.00; O 94: 1.49 0.24 3.08; O 78: -2.16 -1.66 2.14; O 99: -1.23 -1.35 -2.95; Zn 27: -3.52 0.58 -0.67; O 127: -1.50 3.45 0.22; In 5: -2.84 0.22 2.57; O 79: 3.64 -0.09 1.27; Zn 54: -2.50 -2.38 -1.71", "about_this_form": ["A wider search in r²SCAN has since found a lower form at this site and charge.", "The perfect film here is a lower form of the cell, to which the search for this defect led."], "O": "atom 113", "is": "the most changed O within 4 Å", "neighbours_(and_how_many_O_each_metal_has)": "Zn at 1.94 Å (3 O), Zn at 2.01 Å (4 O), Zn at 2.02 Å (4 O), Zn at 2.15 Å (4 O)", "from_the_defect_Å": 1.52, "in_the_perfect_film": "Zn at 1.92 Å (4 O), Zn at 1.94 Å (4 O), Zn at 1.96 Å (4 O), Zn at 2.25 Å (5 O)", "moved_from_there_Å": 1.4, "initial-state_shift_in_r²SCAN_eV": 0.69, "of_which_the_change_from_the_perfect_film_eV": 1.17, "absorption_in_the_perfect_film": {"cross-section_in_Mb_at_every_0.5_eV_from_528_eV": {"r²SCAN, whole hole": "0.00 0.00 0.00 0.00 0.01 0.03 0.09 0.16 0.28 0.42 0.58 0.77 0.97 1.05 1.03 0.93 0.81 0.74 0.74 0.71 0.66 0.60 0.52 0.47 0.46 0.48 0.50 0.54 0.57 0.50 0.42 0.39 0.37 0.35 0.36 0.37 0.40 0.43 0.45 0.44 0.42", "r²SCAN, half a hole": "0.00 0.00 0.00 0.01 0.04 0.09 0.14 0.21 0.30 0.40 0.53 0.70 0.89 1.03 1.08 1.04 0.96 0.95 0.92 0.90 0.86 0.74 0.63 0.57 0.57 0.59 0.64 0.70 0.66 0.58 0.52 0.48 0.45 0.44 0.43 0.44 0.47 0.50 0.51 0.50 0.46", "LAK, whole hole": "0.00 0.00 0.00 0.00 0.01 0.04 0.10 0.18 0.30 0.45 0.61 0.80 0.97 1.01 0.98 0.89 0.78 0.71 0.71 0.68 0.63 0.57 0.50 0.45 0.44 0.45 0.47 0.51 0.54 0.48 0.41 0.37 0.36 0.34 0.35 0.37 0.40 0.43 0.44 0.43 0.41"}, "peaks_in_eV_(and_Mb)": {"r²SCAN, whole hole": "534.6 (1.05), 541.9 (0.57)", "r²SCAN, half a hole": "535.0 (1.08), 541.6 (0.70), 546.8 (0.52)", "LAK, whole hole": "534.4 (1.01), 541.9 (0.54), 546.9 (0.44)"}, "edge_eV": {"r²SCAN, whole hole": 531.9, "r²SCAN, half a hole": 531.72, "LAK, whole hole": 531.8}, "mean_energy_eV": {"r²SCAN, whole hole": 538.73, "r²SCAN, half a hole": 538.93, "LAK, whole hole": 538.67}}, "absorption_with_the_defect": {"cross-section_in_Mb_at_every_0.5_eV_from_528_eV": {"r²SCAN, whole hole": "0.00 0.00 0.00 0.00 0.00 0.01 0.04 0.14 0.38 0.70 0.98 1.06 1.00 0.88 0.78 0.79 0.85 0.82 0.72 0.65 0.57 0.51 0.50 0.48 0.44 0.43 0.48 0.52 0.51 0.51 0.54 0.53 0.46 0.41 0.38 0.35 0.34 0.34 0.33 0.31 0.30", "r²SCAN, half a hole": "0.00 0.00 0.00 0.00 0.01 0.03 0.10 0.23 0.42 0.67 0.91 1.08 1.05 0.96 0.94 0.97 0.98 0.96 0.94 0.83 0.71 0.67 0.63 0.58 0.53 0.57 0.61 0.60 0.60 0.65 0.67 0.61 0.55 0.51 0.45 0.43 0.41 0.38 0.36 0.34 0.34", "LAK, whole hole": "0.00 0.00 0.00 0.00 0.00 0.01 0.06 0.19 0.46 0.78 0.98 1.00 0.93 0.81 0.74 0.76 0.83 0.79 0.69 0.61 0.53 0.49 0.50 0.47 0.42 0.42 0.47 0.51 0.49 0.50 0.52 0.51 0.44 0.41 0.38 0.34 0.33 0.33 0.32 0.30 0.29"}, "peaks_in_eV_(and_Mb)": {"r²SCAN, whole hole": "533.5 (1.06), 536.1 (0.85), 543.2 (0.54)", "r²SCAN, half a hole": "533.6 (1.09), 535.9 (0.98), 542.8 (0.67)", "LAK, whole hole": "533.3 (1.01), 536.1 (0.83), 543.2 (0.52)"}, "edge_eV": {"r²SCAN, whole hole": 531.76, "r²SCAN, half a hole": 531.56, "LAK, whole hole": 531.64}, "mean_energy_eV": {"r²SCAN, whole hole": 538.43, "r²SCAN, half a hole": 538.56, "LAK, whole hole": 538.36}}, "change_from_the_perfect_film_eV": {"edge": {"r²SCAN, whole hole": -0.14, "r²SCAN, half a hole": -0.17, "LAK, whole hole": -0.16}, "mean energy": {"r²SCAN, whole hole": -0.31, "r²SCAN, half a hole": -0.37, "LAK, whole hole": -0.3}}, "run_times": ["r²SCAN ground state, with core levels and field gradients, in VASP, 2 runs (152 to 153 atoms): 422 to 502 s each on 16 vCPUs (AMD EPYC).", "r²SCAN single point with a core hole, and its absorption at that density, in VASP, 2 runs (152 to 153 atoms): 1,396 to 1,530 s each on 16 vCPUs (AMD EPYC, Intel Xeon).", "r²SCAN single point with half a core hole, and its absorption at that density, in VASP, 2 runs (152 to 153 atoms): 1,453 to 1,653 s each on 16 vCPUs (AMD EPYC, Intel Xeon).", "LAK single point with a core hole, and its absorption at that density, in VASP, 2 runs (152 to 153 atoms): 1,474 to 1,786 s each on 16 vCPUs (AMD EPYC).", "LAK ground state, with core levels and field gradients, in VASP, 2 runs (152 to 153 atoms): 580 to 600 s each on 16 vCPUs (AMD EPYC, Intel Xeon)."]}